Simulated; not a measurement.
{"formula": "Pd5InS", "space_group": "P4/mmm", "property": "phonon-limited electrical resistivity", "method": {"name": "Harmonic phonons and their coupling to the electrons by linear response in r²SCAN, without spin–orbit coupling, and then the Boltzmann equation, whose result our own script scales to the converged plasma energy", "program": "dft", "known_error": "In our tests it gave 0.35 to 1.6 times the measured resistivities of 37 compounds, and typically 0.85 times."}, "notes": ["The mesh of phonons stands for a supercell 12 Å wide. The electrons' smearing of 0.4 eV, with which the phonons were calculated, can hide a weak charge-density wave. For the sums over the Fermi surface, the phonons and their coupling were interpolated onto a much denser mesh.", "The resistivity that is given without an axis is the inverse of the conductivity's mean over directions, the mean free path is a mean too, and the plasma energy a root mean square.", "In our tests on 20 superconductors, λ in r²SCAN was typically 1.5 times the value inferred from experiment."], "caution": "Some of these results are doubtful; see the notes after them.", "structure": {"cell": {"a": 3.996, "c": 6.929}, "sites": [["Pd", "1a", 0, 0, 0], ["Pd", "4i", 0, 0.5, 0.2906], ["In", "1c", 0.5, 0.5, 0], ["S", "1b", 0, 0, 0.5]], "relaxed_in": "r²SCAN", "starting_structure": "a calculated one from the Alexandria database"}, "values": {"resistivity_300K_microohm_cm": 41, "resistivity_by_axis_300K_microohm_cm": {"a": 46, "c": 33}, "resistivity_rise_300K_percent_per_K": 0.36, "resistivity_77K_microohm_cm": 6.5, "resistivity_of_8nm_wire_along_best_of_three_axes_300K_microohm_cm": 50, "current_weighted_mean_free_path_300K_nm": 6.0, "drude_lifetime_300K_fs": 12, "electronic_thermal_conductivity_by_wiedemann_franz_300K_W_per_m_K": 18, "plasma_energy_eV": 3.2, "plasma_energy_by_axis_eV": {"a": 3.1, "c": 3.4}, "root_mean_square_fermi_speed_1e6_m_per_s": 0.36, "states_of_both_spins_at_fermi_level_per_eV_per_atom": 0.47, "electron_phonon_coupling_lambda": 0.35, "transport_electron_phonon_coupling": 0.39, "phonon_energy_below_which_half_of_the_transport_coupling_lies_meV": 15, "phonon_energy_below_which_half_of_the_resistivity_at_77K_lies_meV": 12}, "ground_state": {"method": "r²SCAN", "program": "dft", "energy_above_hull_meV_per_atom": 13, "magnetic_order": "none"}, "notes_on_the_results": {"notes": ["In μΩ cm, the resistivity is 1207 times the transport coupling, λ_tr, over the square of the plasma energy in eV, times 0.95 for how fully 300 K excites the phonons, and times 0.95 for the rest: the current favours the states that scatter least, and the bands change within kT of the Fermi level. The rise with temperature and the value at 77 K are by Ziman's formula, which at 77 K lay 10 to 80% above the full Boltzmann equation in our tests.", "The wire is a square one along c, the best of three directions at right angles, whose walls scatter every electron diffusely. Wires in other directions may differ: in our two tests on cubic metals, they gave up to 7% more in NiAl, and about twice as much in ReO₃.", "The mean free path isn't scaled to the converged plasma energy, and its convergence with the mesh for the Fermi surface wasn't checked. With an eighth of the points on the mesh for the Fermi surface, the resistivity comes out within 1%, and the wire's differs by 1%. The full mesh's density of states is within 3% of the converged one. The phonons' own mesh wasn't refined. At q = (0.5, 0, 0), q = (0.5, 0, 0.5), q = (0.5, 0.5, 0) and q = (0.5, 0.5, 0.5) in the reciprocal axes of the cell that is given, where a distortion would double the primitive cell, the phonons are merely interpolated, so an instability there could be missed."]}, "run_times": {"this_property": ["r²SCAN single point, 2 runs (7 atoms): 6 s (96 k-points) and 15 s (810 k-points) on 4 vCPUs (Intel Xeon).", "r²SCAN relaxation (7 atoms, 384 k-points, 4 steps): 14 s on 4 vCPUs (Intel Xeon).", "r²SCAN DFPT electron–phonon coupling with its ground state, Boltzmann resistivity and Eliashberg equations (7 atoms, 486 k-points, 18-point q-mesh, 9,216-point fine k- and q-mesh): 5.4 min on 60 vCPUs (Intel Xeon).", "Together these used 5.5 vCPU-hours."]}}